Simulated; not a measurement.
{"property": "adsorption energy", "adsorbate": "Ru(chd)(CO)3", "adsorbate_name": "tricarbonyl(1,3-cyclohexadiene)ruthenium", "adsorbate_formula": "C9H8O3Ru", "surface": "TiN(111), with a full layer of NH in the places of the next N", "series": ["Adsorption of compounds of Ru on TiN(111), with a full layer of NH in the places of the next N, changing the ligands", "Adsorption of Ru(chd)(CO)3 on TiN(111), changing how the surface is ended"], "definition": "The energy of the slab with one adsorbate, less those of the relaxed clean slab and the free adsorbate, so that a negative one means binding. It has no zero-point, thermal or spin–orbit term.", "method": "Plane-wave PAW DFT, with a dipole correction and Gaussian smearing of 0.2 eV, extrapolated to none. r²SCAN+rVV10 relaxed the slabs at a cutoff of 570 eV with a shifted 2×2 mesh, and their energies are single points with a shifted 3×3 mesh. rev-vdW-DF2 and vdW-DF2 each relaxed the lowest structure and its references again, with no search of its own (so a looser form may be lower in it) and with the slab scaled to its own lattice, at 510 eV (570 for vdW-DF2). The free adsorbate is in a box, at Γ with 0.01 eV of smearing, relaxed from a conformer that the learned potential OrbMol chose. The DFT code's cutoffs are the middle of a smooth edge, and its single points have its search for lower electronic states. The slab's runs have no spin, and that with the adsorbate was tested for a magnetic state.", "slab": "The slab was cut from the bulk crystal, with 7 atomic layers, of which 4 are Ti. The lowest 3 are held at the bulk's places. A held layer of O covers its back. Its cell has 48 Ti, 48 N, 12 H and 12 O, and one adsorbate on one side, which is 1.08 per nm².", "search": "The learned potential PET-MAD with D3 and another learned potential proposed poses from 240 starts and 48 further moves. DFT took a few steps in 14 trials, and went on to relax 4. The search was for the whole molecule, and didn't look for its reactions, whose products may lie much lower. A further search with PET-MAD, from 80 more starts, let the molecule's ligands slip on its metal, and DFT's trials include its best whole poses. Starts were put in contact, so a barrier may lie between the gas and a structure here.", "known_errors": "This sort of face wasn't checked against measurements. On others r²SCAN+rVV10 mostly bound small adsorbates too strongly, with mean errors of 23% for atoms, radicals and CO on bare metals, 31% for other molecules there and 41% on bare conducting compounds. Against the RPA on its own structures, on Cu, Ru, Mo and TiN, r²SCAN+rVV10 bound molecules more strongly by 0.42 eV on average (44%, in 38 cases), and atoms and radicals by 0.45 eV (12%, in 17). rev-vdW-DF2 did so by 21% and 13%. In 70 random cases, two searches that were at least as thorough as this one differed by over 0.05 eV in five (by up to 1.2 eV, or about 50%), and in a sixth only one of them found a minimum with the molecule whole. So a lower structure is missed in a few per cent or more. In 25 cases, 1.3 to 2 times the area moved the energy by 0.02 eV on average (1%), and 0.19 at most. On ten metallic faces two more held layers moved CO's and O's energies by 0.06 eV on average (2%), and by 0.13 at most.", "notes": ["The full, ordered layer is an idealised ending."], "adsorption_energy_eV": {"r²SCAN+rVV10": -0.67, "rev-vdW-DF2": -0.55, "vdW-DF2": -0.57}, "agreement": "The 3 functionals agree on the sign. They span 0.12 eV, or 18% of r²SCAN+rVV10's value.", "log10_of_the_desorption_rate_per_s": {"about": "Only an estimate, which takes the binding energy for the barrier. Its prefactor of 1e16 per second is assumed, and could be off by two or three powers of ten. Each 0.1 eV of error in the energy is about another, and r²SCAN+rVV10 mostly binds too strongly, so the true rate is probably higher, and may lie outside the range. A reaction may come first.", "150 °C": {"r²SCAN+rVV10": 8, "range_over_the_functionals": [8, 9]}, "300 °C": {"r²SCAN+rVV10": 10, "range_over_the_functionals": [10, 11]}}, "in_r²SCAN+rVV10": {"geometry": {"about": "A bond here is a distance within 0.4 Å of the sum of two covalent radii, or 0.3 Å with H.", "binding": "No atom of it is within bonding distance of the surface, and it has no ordinary hydrogen bond.", "pair_that_comes_nearest_to_a_bond_ang": {"adsorbate O to surface H": 2.32}, "height_of_its_lowest_O_over_the_outermost_N_ang": 3.13, "largest_move_in_the_slab_but_for_H_ang": {"Ti": 0.02}, "shortest_distance_to_its_periodic_images_ang": 4.75}, "parts_of_the_energy_eV": {"straining_the_slab": 0.04, "straining_the_adsorbate": 0.01, "between_its_periodic_images_without_the_slab": -0.03, "joining_the_two_in_those_shapes": -0.69}, "rVV10's_term_within_the_whole_eV": -0.5, "bader_charges_e": {"net_on_the_adsorbate's_atoms": -0.02}, "dipole_of_the_free_adsorbate_debye": 3.11, "work_function_clean_and_covered_eV": [2.49, 2.75], "other_relaxed_structures": [{"binding": "No atom of it is within bonding distance of the surface. It accepts 1 hydrogen bond.", "energy_from_the_same_zero_eV": -0.67}, {"binding": "No atom of it is within bonding distance of the surface, and it has no ordinary hydrogen bond.", "energy_from_the_same_zero_eV": -0.64}], "structure": {"about": "In Å, from the slab's nearest atom, with z along the outward normal.", "cell_ang": [[10.347, 0.0, 0.0], [-5.174, 8.961, 0.0], [0.0, 0.0, 31.0]], "adsorbate": ["Ru 1.62 0.85 3.09", "C -0.49 2.57 4.57", "C 0.77 3.45 4.56", "C 1.69 3.06 3.42", "C 1.14 2.77 2.13", "C -0.03 1.97 2.14", "C -0.47 1.56 3.45", "H -1.39 3.19 4.47", "H -0.59 2.05 5.52", "H 0.50 4.51 4.45", "H 1.31 3.36 5.50", "H 2.67 3.53 3.43", "H 1.61 3.04 1.19", "H -0.47 1.60 1.22", "H -1.26 0.81 3.48", "C 1.92 0.41 4.92", "O 2.06 0.20 6.03", "C 3.42 0.72 2.48", "O 4.53 0.68 2.17", "C 1.13 -0.88 2.45", "O 0.82 -1.93 2.12"], "nearest_atoms_of_the_slab": ["H 0.00 0.00 0.00", "H -0.15 3.25 -0.02", "H 2.54 1.50 0.00", "H 2.57 4.69 0.00", "H 5.12 0.12 0.00", "H -0.03 -2.86 0.00", "H -2.71 1.62 0.00", "N -0.05 0.12 -1.01", "N -0.06 3.12 -1.02", "H 2.53 -1.40 0.00", "N 2.53 1.61 -1.00", "N 2.53 4.61 -1.01", "N -2.65 1.62 -1.01", "N 5.12 0.12 -1.02", "H 5.13 3.09 0.01", "N -0.05 -2.86 -1.01", "Ti 0.80 1.63 -2.06", "N 2.53 -1.37 -1.01", "H 2.50 -4.35 0.01", "H -0.06 6.11 0.01", "Ti 3.39 3.12 -2.06", "Ti 0.82 4.62 -2.09", "Ti -1.78 0.13 -2.07", "Ti -1.79 3.12 -2.09", "H -2.65 -1.38 0.01"]}}, "as_the_other_functionals_relaxed_it": {"rev-vdW-DF2": {"lattice_longer_by_percent": 0.1, "distance_from_its_O_to_H_ang": 2.4}, "vdW-DF2": {"lattice_longer_by_percent": 2.5, "distance_from_its_O_to_H_ang": 2.44}}, "orbital_levels_from_the_vacuum_eV": {"about": "An empty level within 1.2 eV of the vacuum is left out.", "r²SCAN+rVV10": {"free_adsorbate": {"highest_filled": -5.76, "lowest_empty": -1.55}}}, "runs_below": "They are those on the slab with its adsorbate, and any that ran out of memory. The references' had like inputs, and are left out with their warnings. The first steps were stopped after six on purpose, which the DFT code can call a failure.", "run_times": ["relaxations with a learned potential, and not DFT (141 atoms): 79 s on one shared H100.", "search for poses with the learned potential PET-MAD-S 1.6.0 and D3, 2 runs (141 atoms): 1,004 to 1,588 s each on 16 vCPUs (AMD EPYC, Intel Xeon).", "r²SCAN+rVV10 first steps from several poses in the DFT code, 4 runs (141 atoms): 904 to 3,436 s each on 8 vCPUs (AMD EPYC, Intel Xeon).", "r²SCAN+rVV10 relaxation, 5 runs (141 atoms): 505 to 1,461 s each on 8 vCPUs (AMD EPYC, Intel Xeon).", "r²SCAN+rVV10 single point (141 atoms): 2,125 s on 16 vCPUs (Intel Xeon).", "r²SCAN+rVV10 single point, 3 runs (141 atoms): 735 to 1,489 s each on 8 vCPUs (AMD EPYC, Intel Xeon).", "run in the DFT code that needed more memory: 398 s on 8 vCPUs (AMD EPYC).", "rev-vdW-DF2 relaxation (141 atoms): 1,258 s on 8 vCPUs (Intel Xeon).", "rev-vdW-DF2 single point (141 atoms): 125 s on 8 vCPUs (AMD EPYC).", "vdW-DF2 relaxation (141 atoms): 1,783 s on 8 vCPUs (Intel Xeon).", "vdW-DF2 single point (141 atoms): 129 s on 16 vCPUs (Intel Xeon)."]}